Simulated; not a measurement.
{"formula": "TaMoN", "space_group": "P4/nmm", "property": "core-level shift in X-ray photoemission", "of": {"line": "Mo 3d", "reference": "molybdenum, in space group 229"}, "method": {"name": "r²SCAN without spin–orbit coupling, with a core electron lifted to the Fermi level on one atom in a supercell of 48 atoms, and the valence electrons relaxed (ΔSCF). Our own script subtracts the reference crystal's result", "program": "VASP 6.6.1", "known_error": "In our tests on 43 lines of metals it missed the measured shifts by 0.3 eV on average, and Pd's and Pt's in intermetallics were about 0.6 too high."}, "notes": ["A positive shift is a higher binding energy than the reference's. The initial-state part is from the level's depth in the ground state, and the screening part is positive where the hole is screened less well than in the reference. Satellites, vibrations and surfaces are left out.", "The level's depth is from the crystal's own cell, and the screening part from two runs of the supercell with the same settings, with the hole and without. There the hole's atom is a species of its own, and the others may have softer PAW files.", "The reference was calculated at its measured structure."], "values": {"binding_energy_from_the_fermi_level_eV": 227.63, "binding_energy_shift_eV": -0.27, "initial_state_part_eV": -0.34, "screening_part_eV": 0.07, "counted_from": "the Fermi level", "reference_counted_from": "the Fermi level"}, "structure": {"origin_choice": 2, "cell": {"a": 3.077, "c": 7.813}, "sites": [["Ta", "2c", 0.25, 0.25, 0.1663], ["Mo", "2c", 0.25, 0.25, 0.597], ["N", "2c", 0.25, 0.25, 0.8768]], "relaxed_in": "r²SCAN", "starting_structure": "a measured one from the Crystallography Open Database"}, "ground_state": {"method": "r²SCAN", "program": "our DFT code", "energy_above_hull_meV_per_atom": 19, "magnetic_order": "none"}, "run_times": {"this_property": ["VASP, r²SCAN ground state with its core levels, 2 runs: 26 s (1 atom, 24×24×24 k-mesh) and 57 s (6 atoms, 1,152 k-points) on 16 vCPUs (AMD EPYC).", "VASP, r²SCAN ΔSCF core-level binding energy from a ground state and a core-hole run, 2 runs: 4.3 min (27 atoms, 4×4×4 k-mesh) and 17 min (48 atoms, 36 k-points) on 16 vCPUs (AMD EPYC).", "Together these used 5.9 vCPU-hours.", "Its runs, timed or not, include those on its reference."]}}